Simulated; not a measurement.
{"formula": "BaTaSe3", "space_group": "P6_3/mmc", "property": "vacancy", "of": {"defect": "Ba vacancy", "charge": 0}, "method": {"name": "r²SCAN+rVV10 supercell, relaxed in a fixed cell", "program": "dft", "known_error": "In 25 pure metals the vacancy's energy was 0.3 eV from the measured one on average and up to 1.1 eV off; no alloy or metallic compound was checked, and of magnetic compounds only two oxides, whose O vacancies were 0.3 and 0.9 eV too high."}, "notes": ["It is in a supercell of 60 atoms that repeats every 11.7 Å.", "In the compound the chemical potential of Ba is at most its element's, and wherever it is lower, the vacancy costs less by as much.", "The values leave out spin–orbit coupling."], "structure": {"cell": {"a": 7.178, "c": 5.85}, "sites": [["Ba", "2c", "1/3", "2/3", 0.25], ["Ta", "2a", 0, 0, 0], ["Se", "6h", 0.8265, 0.653, 0.25]], "relaxed_in": "r²SCAN+rVV10", "starting_structure": "a calculated one from the Materials Project"}, "values": {"formation_energy_with_its_atom_put_in_its_element_eV": 4.3, "the_same_with_no_atom_moved_eV": 4.47, "element_as": "bcc Ba (space group Im-3m)", "change_of_net_moment_muB": 0.0}, "ground_state": {"method": "r²SCAN+rVV10", "program": "dft", "energy_above_hull_meV_per_atom": 0, "magnetic_order": "none"}, "notes_on_the_results": {"notes": ["Relaxing moves the nearest atoms: 12 Se by 0.04 Å outwards on average.", "A learned potential (PET-OMat) gave DFT its first guess, and found no other low minimum by pushing the atoms around this vacancy."]}, "run_times": {"this_property": ["The learned potential PET-OMat, relaxations of a supercell with a vacancy (59 atoms, 1 defect position): 33 s on 16 vCPUs (AMD EPYC).", "r²SCAN+rVV10 relaxation in a fixed cell, 2 runs (3×3×3 k-mesh, 5 steps): 57 s (59 atoms) and 71 s (60 atoms) on 16 vCPUs (Intel Xeon).", "r²SCAN+rVV10 single point, 5 runs: from 15 s (10 atoms, 750 k-points) to 2.7 min (59 atoms, 3×3×3 k-mesh, spin-polarised) on 16 vCPUs (Intel Xeon), summing to 7.7 min.", "r²SCAN+rVV10 single point (10 atoms, 162 k-points): 15 s on 4 vCPUs (Intel Xeon).", "Together these used 2.8 vCPU-hours.", "Its runs, timed or not, include those on the perfect crystal, but not any shared ones behind its element's energy."]}}